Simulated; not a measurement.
{"material": "amorphous Zn₀.₉Ga₀.₁O₀.₇₆N₀.₁₉ on GaN", "family": "amorphous insulators on GaN and silicon carbide", "design": {"channel": "GaN", "host": "Zn", "guest": "Ga", "share": 0.1, "nitrogen": 0.2}, "what": "one periodic stack of amorphous Zn₀.₉Ga₀.₁O₀.₇₆N₀.₁₉ and GaN(0001), with two interfaces", "formula": "Ga128Zn70H18N136O67", "method": "Quenched from the melt with the learned potential PET-MAD, and partly relaxed in r²SCAN with the channel's inner planes held. The barriers use this stack's line-up, HSE06 edges for the channel, and dielectric-dependent PBE0 edges for the vibrating glass. The channel is two mirrored halves, whose backs are capped with hydrogen and face each other across a gap.", "check_against_measurements": {"summary": "Barriers for holes were compared with 18 photoemission values from three groups, mostly of simple oxides on GaN. A change of insulator within one group's values was 0.63 eV off, against 1.03 eV for predicting no change, but among the metal oxides alone it was hardly better than predicting no change. Barriers for electrons failed the same check (1.6 eV off, no better than no change), and oxynitrides, the interface's own dipole and the other properties are unchecked.", "properties": {"barrier for holes": {"bar": "missed, with an error in a change of 0.63 eV, where 0.5 was allowed and predicting no change gives 1.03", "least_change_taken_as_resolved": "0.65 eV"}}, "failed": {"barrier for electrons": "an error in a change of 1.63 eV, against a bar of 0.50 and 1.60 for predicting no change"}}, "known_limit": "Against 12 measured cases on GaN and SiC, ten of this method's conduction edges were within about 0.8 eV, as often high as low. MgO's was about 3 eV too low, and that of an oxide of Al and Ti 1.5 eV too high. So a change in the barrier for electrons between insulators was no better than predicting none.", "caveats": ["By our own rule, a cell is partly crystallised if its cations' strongest Bragg peak is over half a perfect crystal's. Glassy ones have 0.15 to 0.4 of it, and some lie between.", "The hybrid's gaps of these glasses can miss those of real films by about 2 eV either way. Silica's is 9.9 eV against a measured 8.9 (Afanas'ev and Stesmans, 2000), and MgO's barriers on GaN are 2.3 eV for holes and 0.1 for electrons, against a measured 1.2 and 2.8 (Supardan and colleagues, 2019)."], "against_photoemission": "This very pair wasn't compared. In the check's ZnO on GaN, the barrier for holes is 0.71 eV below one group's measured value. Nitrogen moves the valence edge, and this design may miss by another amount.", "quench_ps": 15.0, "partly_crystallised": false, "strongest_bragg_peak_of_the_cations": 0.395, "barriers_ev": {"electrons": -1.065, "holes": 0.154}, "r2scan_gap_at_one_k_point_ev": 1.267, "largest_force_left_ev_angstrom": 0.107, "structure_from_learned_potential": {"lattice_angstrom": [[9.567, 5.524, 0.0], [-9.567, 5.524, 0.0], [0.0, 0.0, 49.342]], "sites_fractional": [["Ga", 0.9983, 0.4996, 0.567], ["Ga", 0.1711, 0.8298, 0.5684], ["Ga", 0.9981, 0.9987, 0.5689], ["Ga", 0.1651, 0.3318, 0.5679], ["Ga", 0.3338, 0.6635, 0.5654], ["Ga", 0.3253, 0.16, 0.5709], ["Ga", 0.4961, 0.4972, 0.5693], ["Ga", 0.6672, 0.8313, 0.5694], ["Ga", 0.5016, 0.9991, 0.5661], ["Ga", 0.6623, 0.3325, 0.568], ["Ga", 0.8321, 0.6639, 0.5695], ["Ga", 0.8315, 0.1642, 0.5693], ["N", 0.1662, 0.6644, 0.5544], ["N", 0.3326, 0.9988, 0.5554], ["N", 0.1634, 0.1644, 0.5557], ["N", 0.3323, 0.4958, 0.5549], ["N", 0.5022, 0.8317, 0.5548], ["N", 0.4932, 0.3292, 0.5565], ["N", 0.6649, 0.6632, 0.5564], ["N", 0.8318, 0.997, 0.5556], ["N", 0.6667, 0.1683, 0.5551], ["N", 0.8302, 0.4986, 0.5555], ["N", 0.0014, 0.8309, 0.5571], ["N", 0.9989, 0.3321, 0.5554], ["Ga", 0.1663, 0.6667, 0.5153], ["Ga", 0.333, 0.0005, 0.516], ["Ga", 0.1666, 0.1662, 0.5163], ["Ga", 0.3334, 0.4987, 0.5156], ["Ga", 0.5013, 0.8335, 0.5155], ["Ga", 0.4985, 0.3324, 0.5166], ["Ga", 0.6664, 0.6662, 0.5166], ["Ga", 0.8332, 0.9997, 0.5163], ["Ga", 0.6674, 0.1674, 0.5158], ["Ga", 0.8326, 0.5, 0.5159], ["Ga", 0.0001, 0.833, 0.5167], ["Ga", 0.9998, 0.3328, 0.516], ["N", 0.0, 0.5, 0.503], ["N", 0.1667, 0.8333, 0.503], ["N", 0.0, 0.0, 0.503], ["N", 0.1667, 0.3333, 0.503], ["N", 0.3333, 0.6667, 0.503], ["N", 0.3333, 0.1667, 0.503], ["N", 0.5, 0.5, 0.503], ["N", 0.6667, 0.8333, 0.503], ["N", 0.5, 0.0, 0.503], ["N", 0.6667, 0.3333, 0.503], ["N", 0.8333, 0.6667, 0.503], ["N", 0.8333, 0.1667, 0.503], ["Ga", 0.0, 0.5, 0.4634], ["Ga", 0.1667, 0.8333, 0.4634], ["Ga", 0.0, 0.0, 0.4634], ["Ga", 0.1667, 0.3333, 0.4634], ["Ga", 0.3333, 0.6667, 0.4634], ["Ga", 0.3333, 0.1667, 0.4634], ["Ga", 0.5, 0.5, 0.4634], ["Ga", 0.6667, 0.8333, 0.4634], ["Ga", 0.5, 0.0, 0.4634], ["Ga", 0.6667, 0.3333, 0.4634], ["Ga", 0.8333, 0.6667, 0.4634], ["Ga", 0.8333, 0.1667, 0.4634], ["N", 0.1667, 0.6667, 0.4504], ["N", 0.3333, 1.0, 0.4504], ["N", 0.1667, 0.1667, 0.4504], ["N", 0.3333, 0.5, 0.4504], ["N", 0.5, 0.8333, 0.4504], ["N", 0.5, 0.3333, 0.4504], ["N", 0.6667, 0.6667, 0.4504], ["N", 0.8333, 1.0, 0.4504], ["N", 0.6667, 0.1667, 0.4504], ["N", 0.8333, 0.5, 0.4504], ["N", 0.0, 0.8333, 0.4504], ["N", 1.0, 0.3333, 0.4504], ["Ga", 0.1667, 0.6667, 0.4107], ["Ga", 0.3333, 1.0, 0.4107], ["Ga", 0.1667, 0.1667, 0.4107], ["Ga", 0.3333, 0.5, 0.4107], ["Ga", 0.5, 0.8333, 0.4107], ["Ga", 0.5, 0.3333, 0.4107], ["Ga", 0.6667, 0.6667, 0.4107], ["Ga", 0.8333, 1.0, 0.4107], ["Ga", 0.6667, 0.1667, 0.4107], ["Ga", 0.8333, 0.5, 0.4107], ["Ga", 0.0, 0.8333, 0.4107], ["Ga", 1.0, 0.3333, 0.4107], ["N", 0.0, 0.5, 0.3978], ["N", 0.1667, 0.8333, 0.3978], ["N", 0.0, 0.0, 0.3978], ["N", 0.1667, 0.3333, 0.3978], ["N", 0.3333, 0.6667, 0.3978], ["N", 0.3333, 0.1667, 0.3978], ["N", 0.5, 0.5, 0.3978], ["N", 0.6667, 0.8333, 0.3978], ["N", 0.5, 0.0, 0.3978], ["N", 0.6667, 0.3333, 0.3978], ["N", 0.8333, 0.6667, 0.3978], ["N", 0.8333, 0.1667, 0.3978], ["Ga", 0.0, 0.5, 0.3581], ["Ga", 0.1667, 0.8333, 0.3581], ["Ga", 0.0, 0.0, 0.3581], ["Ga", 0.1667, 0.3333, 0.3581], ["Ga", 0.3333, 0.6667, 0.3581], ["Ga", 0.3333, 0.1667, 0.3581], ["Ga", 0.5, 0.5, 0.3581], ["Ga", 0.6667, 0.8333, 0.3581], ["Ga", 0.5, 0.0, 0.3581], ["Ga", 0.6667, 0.3333, 0.3581], ["Ga", 0.8333, 0.6667, 0.3581], ["Ga", 0.8333, 0.1667, 0.3581], ["N", 0.1667, 0.6667, 0.3451], ["N", 0.3333, 1.0, 0.3451], ["N", 0.1667, 0.1667, 0.3451], ["N", 0.3333, 0.5, 0.3451], ["N", 0.5, 0.8333, 0.3451], ["N", 0.5, 0.3333, 0.3451], ["N", 0.6667, 0.6667, 0.3451], ["N", 0.8333, 1.0, 0.3451], ["N", 0.6667, 0.1667, 0.3451], ["N", 0.8333, 0.5, 0.3451], ["N", 0.0, 0.8333, 0.3451], ["N", 1.0, 0.3333, 0.3451], ["H", 0.3333, 1.0, 0.3244], ["H", 0.1667, 0.1667, 0.3244], ["H", 0.3333, 0.5, 0.3244], ["H", 0.5, 0.8333, 0.3244], ["H", 0.6667, 0.6667, 0.3244], ["H", 0.6667, 0.1667, 0.3244], ["H", 0.8333, 0.5, 0.3244], ["H", 0.0, 0.8333, 0.3244], ["H", 1.0, 0.3333, 0.3244], ["Ga", 0.002, 0.5031, 0.0008], ["Ga", 0.172, 0.8366, 0.9998], ["Ga", 0.0021, 0.0003, 0.0003], ["Ga", 0.1683, 0.3328, 0.0012], ["Ga", 0.3354, 0.6669, 0.0003], ["Ga", 0.3378, 0.1682, 0.9989], ["Ga", 0.5035, 0.4987, 0.0005], ["Ga", 0.6679, 0.8325, 0.0008], ["Ga", 0.5018, 0.0009, 0.9989], ["Ga", 0.6696, 0.3352, 0.9981], ["Ga", 0.8386, 0.6681, 0.0], ["Ga", 0.8322, 0.1658, 0.0011], ["N", 0.1697, 0.6685, 0.0128], ["N", 0.3355, 0.0008, 0.0132], ["N", 0.1678, 0.1665, 0.013], ["N", 0.3359, 0.5003, 0.0128], ["N", 0.5015, 0.8324, 0.013], ["N", 0.5035, 0.3342, 0.0132], ["N", 0.6707, 0.6668, 0.0127], ["N", 0.8349, 0.9994, 0.013], ["N", 0.6677, 0.168, 0.0131], ["N", 0.8358, 0.5018, 0.013], ["N", 0.0035, 0.8344, 0.0126], ["N", 0.0014, 0.3348, 0.0128], ["Ga", 0.1672, 0.6673, 0.0526], ["Ga", 0.334, 0.0005, 0.0523], ["Ga", 0.1675, 0.1664, 0.0525], ["Ga", 0.334, 0.5002, 0.0527], ["Ga", 0.5002, 0.8339, 0.0525], ["Ga", 0.5005, 0.3328, 0.0523], ["Ga", 0.6673, 0.6665, 0.0526], ["Ga", 0.8338, 0.0, 0.0527], ["Ga", 0.6661, 0.167, 0.0524], ["Ga", 0.8328, 0.4995, 0.0525], ["Ga", 0.0007, 0.8335, 0.0525], ["Ga", 0.0001, 0.3335, 0.0527], ["N", 0.0, 0.5, 0.0656], ["N", 0.1667, 0.8333, 0.0656], ["N", 0.0, 0.0, 0.0656], ["N", 0.1667, 0.3333, 0.0656], ["N", 0.3333, 0.6667, 0.0656], ["N", 0.3333, 0.1667, 0.0656], ["N", 0.5, 0.5, 0.0656], ["N", 0.6667, 0.8333, 0.0656], ["N", 0.5, 0.0, 0.0656], ["N", 0.6667, 0.3333, 0.0656], ["N", 0.8333, 0.6667, 0.0656], ["N", 0.8333, 0.1667, 0.0656], ["Ga", 0.0, 0.5, 0.1053], ["Ga", 0.1667, 0.8333, 0.1053], ["Ga", 0.0, 0.0, 0.1053], ["Ga", 0.1667, 0.3333, 0.1053], ["Ga", 0.3333, 0.6667, 0.1053], ["Ga", 0.3333, 0.1667, 0.1053], ["Ga", 0.5, 0.5, 0.1053], ["Ga", 0.6667, 0.8333, 0.1053], ["Ga", 0.5, 0.0, 0.1053], ["Ga", 0.6667, 0.3333, 0.1053], ["Ga", 0.8333, 0.6667, 0.1053], ["Ga", 0.8333, 0.1667, 0.1053], ["N", 0.1667, 0.6667, 0.1182], ["N", 0.3333, 1.0, 0.1182], ["N", 0.1667, 0.1667, 0.1182], ["N", 0.3333, 0.5, 0.1182], ["N", 0.5, 0.8333, 0.1182], ["N", 0.5, 0.3333, 0.1182], ["N", 0.6667, 0.6667, 0.1182], ["N", 0.8333, 1.0, 0.1182], ["N", 0.6667, 0.1667, 0.1182], ["N", 0.8333, 0.5, 0.1182], ["N", 0.0, 0.8333, 0.1182], ["N", 1.0, 0.3333, 0.1182], ["Ga", 0.1667, 0.6667, 0.1579], ["Ga", 0.3333, 1.0, 0.1579], ["Ga", 0.1667, 0.1667, 0.1579], ["Ga", 0.3333, 0.5, 0.1579], ["Ga", 0.5, 0.8333, 0.1579], ["Ga", 0.5, 0.3333, 0.1579], ["Ga", 0.6667, 0.6667, 0.1579], ["Ga", 0.8333, 1.0, 0.1579], ["Ga", 0.6667, 0.1667, 0.1579], ["Ga", 0.8333, 0.5, 0.1579], ["Ga", 0.0, 0.8333, 0.1579], ["Ga", 1.0, 0.3333, 0.1579], ["N", 0.0, 0.5, 0.1709], ["N", 0.1667, 0.8333, 0.1709], ["N", 0.0, 0.0, 0.1709], ["N", 0.1667, 0.3333, 0.1709], ["N", 0.3333, 0.6667, 0.1709], ["N", 0.3333, 0.1667, 0.1709], ["N", 0.5, 0.5, 0.1709], ["N", 0.6667, 0.8333, 0.1709], ["N", 0.5, 0.0, 0.1709], ["N", 0.6667, 0.3333, 0.1709], ["N", 0.8333, 0.6667, 0.1709], ["N", 0.8333, 0.1667, 0.1709], ["Ga", 0.0, 0.5, 0.2105], ["Ga", 0.1667, 0.8333, 0.2105], ["Ga", 0.0, 0.0, 0.2105], ["Ga", 0.1667, 0.3333, 0.2105], ["Ga", 0.3333, 0.6667, 0.2105], ["Ga", 0.3333, 0.1667, 0.2105], ["Ga", 0.5, 0.5, 0.2105], ["Ga", 0.6667, 0.8333, 0.2105], ["Ga", 0.5, 0.0, 0.2105], ["Ga", 0.6667, 0.3333, 0.2105], ["Ga", 0.8333, 0.6667, 0.2105], ["Ga", 0.8333, 0.1667, 0.2105], ["N", 0.1667, 0.6667, 0.2235], ["N", 0.3333, 1.0, 0.2235], ["N", 0.1667, 0.1667, 0.2235], ["N", 0.3333, 0.5, 0.2235], ["N", 0.5, 0.8333, 0.2235], ["N", 0.5, 0.3333, 0.2235], ["N", 0.6667, 0.6667, 0.2235], ["N", 0.8333, 1.0, 0.2235], ["N", 0.6667, 0.1667, 0.2235], ["N", 0.8333, 0.5, 0.2235], ["N", 0.0, 0.8333, 0.2235], ["N", 1.0, 0.3333, 0.2235], ["H", 0.3333, 1.0, 0.2442], ["H", 0.1667, 0.1667, 0.2442], ["H", 0.3333, 0.5, 0.2442], ["H", 0.5, 0.8333, 0.2442], ["H", 0.6667, 0.6667, 0.2442], ["H", 0.6667, 0.1667, 0.2442], ["H", 0.8333, 0.5, 0.2442], ["H", 0.0, 0.8333, 0.2442], ["H", 1.0, 0.3333, 0.2442], ["O", 0.7392, 0.7068, 0.8077], ["O", 0.4769, 0.3299, 0.8034], ["O", 0.8115, 0.9103, 0.6591], ["Zn", 0.4875, 0.1548, 0.6177], ["O", 0.35, 0.4979, 0.9079], ["O", 0.0237, 0.8385, 0.9039], ["O", 0.7167, 0.1099, 0.6648], ["Zn", 0.14, 0.199, 0.6866], ["Zn", 0.13, 0.4966, 0.7767], ["Zn", 0.5173, 0.4307, 0.6813], ["Zn", 0.5027, 0.8353, 0.9483], ["O", 0.606, 0.6048, 0.6587], ["O", 0.655, 0.9064, 0.8563], ["Zn", 0.1234, 0.0794, 0.8298], ["Zn", 0.8598, 0.85, 0.8955], ["Zn", 0.3502, 0.0162, 0.9473], ["O", 0.3352, 0.3056, 0.6646], ["O", 0.0, 0.6728, 0.8454], ["Zn", 0.5342, 0.1756, 0.7248], ["Zn", 0.6577, 0.507, 0.6228], ["O", 0.8124, 0.0064, 0.7768], ["Zn", 0.3296, 0.8343, 0.9004], ["Zn", 0.5188, 0.6701, 0.9009], ["Zn", 0.8704, 0.7364, 0.8397], ["Zn", 0.9984, 0.7039, 0.7529], ["Zn", 0.3317, 0.1257, 0.6663], ["O", 0.838, 0.1643, 0.9629], ["Zn", 0.0045, 0.8221, 0.6851], ["Zn", 0.1507, 0.9654, 0.6225], ["Zn", 0.6904, 0.5569, 0.7233], ["N", 0.4425, 0.7064, 0.8248], ["Zn", 0.9967, 0.1679, 0.9028], ["N", 0.678, 0.3433, 0.9599], ["O", 0.8433, 0.4275, 0.6522], ["Zn", 0.2896, 0.8228, 0.7792], ["O", 0.3071, 0.6573, 0.7118], ["O", 0.8133, 0.7484, 0.7056], ["Zn", 0.1737, 0.1659, 0.9484], ["Zn", 0.672, 0.2671, 0.6688], ["Zn", 0.6652, 0.4966, 0.8877], ["O", 0.5008, 0.3442, 0.9052], ["Zn", 0.3249, 0.3181, 0.6238], ["Zn", 0.1817, 0.5026, 0.8957], ["Zn", 0.6765, 0.9997, 0.6244], ["Zn", 0.3408, 0.5267, 0.7309], ["Zn", 0.6683, 0.9927, 0.8933], ["Zn", 0.6606, 0.1675, 0.9483], ["O", 0.8185, 0.5307, 0.7451], ["Zn", 0.8488, 0.8323, 0.6259], ["Zn", 0.0186, 0.6671, 0.8853], ["O", 0.4444, 0.9853, 0.7095], ["Zn", 0.6013, 0.699, 0.8382], ["N", 0.3366, 0.1718, 0.961], ["Zn", 0.9939, 0.3961, 0.6696], ["O", 0.8622, 0.302, 0.8601], ["Zn", 0.9058, 0.9325, 0.7275], ["O", 0.3479, 0.0129, 0.9043], ["O", 0.167, 0.0274, 0.6876], ["N", 0.9407, 0.0988, 0.711], ["Zn", 0.3251, 0.3228, 0.8905], ["O", 0.5072, 0.5067, 0.9622], ["O", 0.6069, 0.8469, 0.7001], ["Zn", 0.3215, 0.6738, 0.673], ["Zn", 0.9974, 0.3371, 0.9503], ["N", 0.8284, 0.164, 0.6071], ["Zn", 0.8105, 0.4056, 0.713], ["O", 0.6541, 0.3364, 0.6064], ["Zn", 0.8375, 0.0082, 0.8449], ["O", 0.2036, 0.3309, 0.7198], ["Zn", 0.677, 0.6644, 0.9472], ["Ga", 0.8368, 0.3325, 0.8953], ["Ga", 0.687, 0.764, 0.6814], ["O", 0.0068, 0.5094, 0.9623], ["N", 0.9806, 0.41, 0.7094], ["Zn", 0.4784, 0.8374, 0.7274], ["O", 0.9406, 0.1728, 0.8239], ["O", 0.6718, 0.8279, 0.6073], ["O", 0.9979, 0.341, 0.9105], ["Zn", 0.1775, 0.0305, 0.7707], ["O", 0.1853, 0.4016, 0.8622], ["N", 0.503, 0.9958, 0.9609], ["O", 0.9595, 0.9332, 0.8493], ["Zn", 0.5271, 0.9596, 0.6755], ["O", 0.016, 0.2259, 0.6599], ["Zn", 0.1696, 0.6684, 0.944], ["O", 0.6787, 0.1706, 0.9066], ["O", 0.4872, 0.498, 0.608], ["Zn", 0.1644, 0.5024, 0.6194], ["O", 0.0146, 0.8065, 0.6469], ["Zn", 0.3364, 0.4938, 0.9477], ["O", 0.9994, 0.0, 0.607], ["Zn", 0.4258, 0.238, 0.8385], ["O", 0.1653, 0.335, 0.9626], ["O", 0.1945, 0.8222, 0.6064], ["Zn", 0.8301, 0.9968, 0.9459], ["Zn", 0.3552, 0.2936, 0.7281], ["N", 0.6228, 0.3459, 0.7009], ["O", 0.6273, 0.1928, 0.76], ["O", 0.8491, 0.6765, 0.9611], ["N", 0.102, 0.6596, 0.7799], ["O", 0.0953, 0.7685, 0.7152], ["O", 0.328, 0.1239, 0.7406], ["O", 0.6709, 0.5832, 0.8529], ["O", 0.3349, 0.6594, 0.6029], ["Zn", 0.5144, 0.181, 0.8921], ["O", 0.9979, 0.3048, 0.7646], ["Zn", 0.313, 0.3344, 0.7887], ["Zn", 0.2821, 0.5635, 0.8392], ["O", 0.4868, 0.1164, 0.656], ["Zn", 0.2577, 0.9588, 0.7149], ["Zn", 0.8353, 0.5023, 0.9449], ["Zn", 0.4365, 0.6866, 0.7857], ["Ga", 0.0113, 0.2758, 0.7272], ["Zn", 0.6402, 0.0207, 0.7752], ["O", 0.1705, 0.3389, 0.6064], ["Zn", 0.1112, 0.6042, 0.7133], ["Zn", 0.7185, 0.2665, 0.8316], ["O", 0.5837, 0.2645, 0.8573], ["Zn", 0.5053, 0.3278, 0.946], ["O", 0.6893, 0.6721, 0.9074], ["N", 0.8047, 0.4353, 0.8081], ["O", 0.1663, 0.1718, 0.9089], ["Zn", 0.8315, 0.8456, 0.7825], ["O", 0.5989, 0.0837, 0.8124], ["O", 0.0994, 0.4845, 0.8192], ["Zn", 0.982, 0.6301, 0.6318], ["Zn", 0.1821, 0.0188, 0.8904], ["O", 0.9813, 0.8758, 0.7578], ["N", 0.4687, 0.8467, 0.7658], ["Zn", 0.828, 0.3269, 0.6191], ["Ga", 0.0201, 0.3357, 0.8429], ["O", 0.8268, 0.6586, 0.6076], ["O", 0.9979, 0.9957, 0.9618], ["O", 0.5018, 0.9902, 0.6041], ["O", 0.8373, 0.4975, 0.9028], ["O", 0.4999, 0.8286, 0.9076], ["Ga", 0.9938, 0.5799, 0.8131], ["O", 0.9986, 0.5051, 0.6045], ["O", 0.26, 0.1574, 0.859], ["Ga", 0.852, 0.0761, 0.6775], ["O", 0.3323, 0.6598, 0.9618], ["Ga", 0.3534, 0.8233, 0.6195], ["O", 0.6698, 0.8269, 0.9623], ["Zn", 0.015, 0.8405, 0.9444], ["Zn", 0.4808, 0.1426, 0.7885], ["Zn", 0.51, 0.6765, 0.6276], ["O", 0.4922, 0.4903, 0.7212], ["Zn", 0.7643, 0.3797, 0.7715], ["O", 0.1458, 0.5685, 0.6544], ["Ga", 0.9797, 0.1617, 0.7869], ["N", 0.3109, 0.1451, 0.6097], ["N", 0.4543, 0.8065, 0.6485], ["Zn", 0.6686, 0.4939, 0.8157], ["N", 0.8334, 0.9987, 0.9066], ["O", 0.2972, 0.9892, 0.7927], ["Zn", 0.5262, 0.9075, 0.8287], ["N", 0.1677, 0.6611, 0.9043], ["N", 0.1452, 0.1571, 0.7934], ["O", 0.3158, 0.4967, 0.7719], ["Zn", 0.9953, 0.1705, 0.6211], ["O", 0.1713, 0.8327, 0.9614]]}, "structure_after_r2scan": {"lattice_angstrom": [[9.567, 5.524, 0.0], [-9.567, 5.524, 0.0], [0.0, 0.0, 49.342]], "sites_fractional": [["Ga", 1.0, 0.5005, 0.5676], ["Ga", 0.1714, 0.8309, 0.5688], ["Ga", 0.9989, 0.0005, 0.5691], ["Ga", 0.1654, 0.3328, 0.5682], ["Ga", 0.3354, 0.6652, 0.5661], ["Ga", 0.3262, 0.1614, 0.5711], ["Ga", 0.4968, 0.4984, 0.5693], ["Ga", 0.6681, 0.8317, 0.5693], ["Ga", 0.5015, 0.0003, 0.5658], ["Ga", 0.6644, 0.3334, 0.5677], ["Ga", 0.8336, 0.6661, 0.5693], ["Ga", 0.8302, 0.1639, 0.5704], ["N", 0.1678, 0.6657, 0.5548], ["N", 0.3323, 0.9998, 0.5553], ["N", 0.1646, 0.166, 0.5558], ["N", 0.333, 0.4974, 0.5551], ["N", 0.5031, 0.8327, 0.5549], ["N", 0.4946, 0.3304, 0.5565], ["N", 0.6656, 0.6636, 0.5562], ["N", 0.8324, 0.9983, 0.5558], ["N", 0.6675, 0.1689, 0.5551], ["N", 0.8324, 0.5003, 0.5555], ["N", 0.0026, 0.8329, 0.557], ["N", 0.9983, 0.3319, 0.5558], ["Ga", 0.1666, 0.6668, 0.5156], ["Ga", 0.3328, 0.0005, 0.516], ["Ga", 0.1667, 0.1665, 0.5164], ["Ga", 0.3334, 0.499, 0.5157], ["Ga", 0.5012, 0.8334, 0.5156], ["Ga", 0.4985, 0.3325, 0.5167], ["Ga", 0.6664, 0.6663, 0.5165], ["Ga", 0.8333, 0.0002, 0.5164], ["Ga", 0.6678, 0.1676, 0.5159], ["Ga", 0.8331, 0.5003, 0.516], ["Ga", 0.0004, 0.8334, 0.5167], ["Ga", 0.9995, 0.3326, 0.5163], ["N", 0.0, 0.5, 0.503], ["N", 0.1667, 0.8333, 0.503], ["N", 0.0, 0.0, 0.503], ["N", 0.1667, 0.3333, 0.503], ["N", 0.3333, 0.6667, 0.503], ["N", 0.3333, 0.1667, 0.503], ["N", 0.5, 0.5, 0.503], ["N", 0.6667, 0.8333, 0.503], ["N", 0.5, 0.0, 0.503], ["N", 0.6667, 0.3333, 0.503], ["N", 0.8333, 0.6667, 0.503], ["N", 0.8333, 0.1667, 0.503], ["Ga", 0.0, 0.5, 0.4634], ["Ga", 0.1667, 0.8333, 0.4634], ["Ga", 0.0, 0.0, 0.4634], ["Ga", 0.1667, 0.3333, 0.4634], ["Ga", 0.3333, 0.6667, 0.4634], ["Ga", 0.3333, 0.1667, 0.4634], ["Ga", 0.5, 0.5, 0.4634], ["Ga", 0.6667, 0.8333, 0.4634], ["Ga", 0.5, 0.0, 0.4634], ["Ga", 0.6667, 0.3333, 0.4634], ["Ga", 0.8333, 0.6667, 0.4634], ["Ga", 0.8333, 0.1667, 0.4634], ["N", 0.1667, 0.6667, 0.4504], ["N", 0.3333, 1.0, 0.4504], ["N", 0.1667, 0.1667, 0.4504], ["N", 0.3333, 0.5, 0.4504], ["N", 0.5, 0.8333, 0.4504], ["N", 0.5, 0.3333, 0.4504], ["N", 0.6667, 0.6667, 0.4504], ["N", 0.8333, 1.0, 0.4504], ["N", 0.6667, 0.1667, 0.4504], ["N", 0.8333, 0.5, 0.4504], ["N", 0.0, 0.8333, 0.4504], ["N", 1.0, 0.3333, 0.4504], ["Ga", 0.1667, 0.6667, 0.4107], ["Ga", 0.3333, 1.0, 0.4107], ["Ga", 0.1667, 0.1667, 0.4107], ["Ga", 0.3333, 0.5, 0.4107], ["Ga", 0.5, 0.8333, 0.4107], ["Ga", 0.5, 0.3333, 0.4107], ["Ga", 0.6667, 0.6667, 0.4107], ["Ga", 0.8333, 1.0, 0.4107], ["Ga", 0.6667, 0.1667, 0.4107], ["Ga", 0.8333, 0.5, 0.4107], ["Ga", 0.0, 0.8333, 0.4107], ["Ga", 1.0, 0.3333, 0.4107], ["N", 0.0, 0.5, 0.3978], ["N", 0.1667, 0.8333, 0.3978], ["N", 0.0, 0.0, 0.3978], ["N", 0.1667, 0.3333, 0.3978], ["N", 0.3333, 0.6667, 0.3978], ["N", 0.3333, 0.1667, 0.3978], ["N", 0.5, 0.5, 0.3978], ["N", 0.6667, 0.8333, 0.3978], ["N", 0.5, 0.0, 0.3978], ["N", 0.6667, 0.3333, 0.3978], ["N", 0.8333, 0.6667, 0.3978], ["N", 0.8333, 0.1667, 0.3978], ["Ga", 0.0, 0.5, 0.3581], ["Ga", 0.1667, 0.8333, 0.3581], ["Ga", 0.0, 0.0, 0.3581], ["Ga", 0.1667, 0.3333, 0.3581], ["Ga", 0.3333, 0.6667, 0.3581], ["Ga", 0.3333, 0.1667, 0.3581], ["Ga", 0.5, 0.5, 0.3581], ["Ga", 0.6667, 0.8333, 0.3581], ["Ga", 0.5, 0.0, 0.3581], ["Ga", 0.6667, 0.3333, 0.3581], ["Ga", 0.8333, 0.6667, 0.3581], ["Ga", 0.8333, 0.1667, 0.3581], ["N", 0.1667, 0.6667, 0.3451], ["N", 0.3333, 1.0, 0.3451], ["N", 0.1667, 0.1667, 0.3451], ["N", 0.3333, 0.5, 0.3451], ["N", 0.5, 0.8333, 0.3451], ["N", 0.5, 0.3333, 0.3451], ["N", 0.6667, 0.6667, 0.3451], ["N", 0.8333, 1.0, 0.3451], ["N", 0.6667, 0.1667, 0.3451], ["N", 0.8333, 0.5, 0.3451], ["N", 0.0, 0.8333, 0.3451], ["N", 1.0, 0.3333, 0.3451], ["H", 0.3333, 1.0, 0.3244], ["H", 0.1667, 0.1667, 0.3244], ["H", 0.3333, 0.5, 0.3244], ["H", 0.5, 0.8333, 0.3244], ["H", 0.6667, 0.6667, 0.3244], ["H", 0.6667, 0.1667, 0.3244], ["H", 0.8333, 0.5, 0.3244], ["H", 0.0, 0.8333, 0.3244], ["H", 1.0, 0.3333, 0.3244], ["Ga", 0.0003, 0.5038, 0.0007], ["Ga", 0.1703, 0.8373, 0.9998], ["Ga", 0.0008, 0.0009, 0.0003], ["Ga", 0.1662, 0.3329, 0.0011], ["Ga", 0.3339, 0.6677, 0.0003], ["Ga", 0.3354, 0.1683, 0.9987], ["Ga", 0.501, 0.4987, 0.001], ["Ga", 0.6658, 0.8332, 0.0007], ["Ga", 0.4997, 0.0018, 0.9984], ["Ga", 0.6678, 0.3357, 0.9981], ["Ga", 0.8372, 0.6688, 0.0001], ["Ga", 0.8306, 0.1668, 0.0011], ["N", 0.1683, 0.6692, 0.0128], ["N", 0.3342, 0.0014, 0.0131], ["N", 0.1663, 0.167, 0.0131], ["N", 0.3337, 0.5006, 0.013], ["N", 0.5, 0.8337, 0.0129], ["N", 0.5015, 0.3341, 0.0133], ["N", 0.6692, 0.6676, 0.0128], ["N", 0.8334, 0.0002, 0.0129], ["N", 0.6659, 0.1683, 0.013], ["N", 0.8343, 0.5025, 0.0131], ["N", 0.0023, 0.8352, 0.0127], ["N", 0.9997, 0.3354, 0.0129], ["Ga", 0.167, 0.6674, 0.0525], ["Ga", 0.3339, 0.0006, 0.0522], ["Ga", 0.1672, 0.1665, 0.0525], ["Ga", 0.3336, 0.5003, 0.0527], ["Ga", 0.4999, 0.8341, 0.0524], ["Ga", 0.5003, 0.3327, 0.0524], ["Ga", 0.6672, 0.6667, 0.0526], ["Ga", 0.8335, 0.0001, 0.0527], ["Ga", 0.6658, 0.1669, 0.0523], ["Ga", 0.8326, 0.4997, 0.0525], ["Ga", 0.0006, 0.8335, 0.0525], ["Ga", 0.9998, 0.3336, 0.0527], ["N", 0.0, 0.5, 0.0656], ["N", 0.1667, 0.8333, 0.0656], ["N", 0.0, 0.0, 0.0656], ["N", 0.1667, 0.3333, 0.0656], ["N", 0.3333, 0.6667, 0.0656], ["N", 0.3333, 0.1667, 0.0656], ["N", 0.5, 0.5, 0.0656], ["N", 0.6667, 0.8333, 0.0656], ["N", 0.5, 0.0, 0.0656], ["N", 0.6667, 0.3333, 0.0656], ["N", 0.8333, 0.6667, 0.0656], ["N", 0.8333, 0.1667, 0.0656], ["Ga", 0.0, 0.5, 0.1053], ["Ga", 0.1667, 0.8333, 0.1053], ["Ga", 0.0, 0.0, 0.1053], ["Ga", 0.1667, 0.3333, 0.1053], ["Ga", 0.3333, 0.6667, 0.1053], ["Ga", 0.3333, 0.1667, 0.1053], ["Ga", 0.5, 0.5, 0.1053], ["Ga", 0.6667, 0.8333, 0.1053], ["Ga", 0.5, 0.0, 0.1053], ["Ga", 0.6667, 0.3333, 0.1053], ["Ga", 0.8333, 0.6667, 0.1053], ["Ga", 0.8333, 0.1667, 0.1053], ["N", 0.1667, 0.6667, 0.1182], ["N", 0.3333, 1.0, 0.1182], ["N", 0.1667, 0.1667, 0.1182], ["N", 0.3333, 0.5, 0.1182], ["N", 0.5, 0.8333, 0.1182], ["N", 0.5, 0.3333, 0.1182], ["N", 0.6667, 0.6667, 0.1182], ["N", 0.8333, 1.0, 0.1182], ["N", 0.6667, 0.1667, 0.1182], ["N", 0.8333, 0.5, 0.1182], ["N", 0.0, 0.8333, 0.1182], ["N", 1.0, 0.3333, 0.1182], ["Ga", 0.1667, 0.6667, 0.1579], ["Ga", 0.3333, 1.0, 0.1579], ["Ga", 0.1667, 0.1667, 0.1579], ["Ga", 0.3333, 0.5, 0.1579], ["Ga", 0.5, 0.8333, 0.1579], ["Ga", 0.5, 0.3333, 0.1579], ["Ga", 0.6667, 0.6667, 0.1579], ["Ga", 0.8333, 1.0, 0.1579], ["Ga", 0.6667, 0.1667, 0.1579], ["Ga", 0.8333, 0.5, 0.1579], ["Ga", 0.0, 0.8333, 0.1579], ["Ga", 1.0, 0.3333, 0.1579], ["N", 0.0, 0.5, 0.1709], ["N", 0.1667, 0.8333, 0.1709], ["N", 0.0, 0.0, 0.1709], ["N", 0.1667, 0.3333, 0.1709], ["N", 0.3333, 0.6667, 0.1709], ["N", 0.3333, 0.1667, 0.1709], ["N", 0.5, 0.5, 0.1709], ["N", 0.6667, 0.8333, 0.1709], ["N", 0.5, 0.0, 0.1709], ["N", 0.6667, 0.3333, 0.1709], ["N", 0.8333, 0.6667, 0.1709], ["N", 0.8333, 0.1667, 0.1709], ["Ga", 0.0, 0.5, 0.2105], ["Ga", 0.1667, 0.8333, 0.2105], ["Ga", 0.0, 0.0, 0.2105], ["Ga", 0.1667, 0.3333, 0.2105], ["Ga", 0.3333, 0.6667, 0.2105], ["Ga", 0.3333, 0.1667, 0.2105], ["Ga", 0.5, 0.5, 0.2105], ["Ga", 0.6667, 0.8333, 0.2105], ["Ga", 0.5, 0.0, 0.2105], ["Ga", 0.6667, 0.3333, 0.2105], ["Ga", 0.8333, 0.6667, 0.2105], ["Ga", 0.8333, 0.1667, 0.2105], ["N", 0.1667, 0.6667, 0.2235], ["N", 0.3333, 1.0, 0.2235], ["N", 0.1667, 0.1667, 0.2235], ["N", 0.3333, 0.5, 0.2235], ["N", 0.5, 0.8333, 0.2235], ["N", 0.5, 0.3333, 0.2235], ["N", 0.6667, 0.6667, 0.2235], ["N", 0.8333, 1.0, 0.2235], ["N", 0.6667, 0.1667, 0.2235], ["N", 0.8333, 0.5, 0.2235], ["N", 0.0, 0.8333, 0.2235], ["N", 1.0, 0.3333, 0.2235], ["H", 0.3333, 1.0, 0.2442], ["H", 0.1667, 0.1667, 0.2442], ["H", 0.3333, 0.5, 0.2442], ["H", 0.5, 0.8333, 0.2442], ["H", 0.6667, 0.6667, 0.2442], ["H", 0.6667, 0.1667, 0.2442], ["H", 0.8333, 0.5, 0.2442], ["H", 0.0, 0.8333, 0.2442], ["H", 1.0, 0.3333, 0.2442], ["O", 0.7607, 0.7459, 0.8097], ["O", 0.4931, 0.3698, 0.8041], ["O", 0.8071, 0.935, 0.6579], ["Zn", 0.4921, 0.1592, 0.6176], ["O", 0.3422, 0.499, 0.9089], ["O", 0.0158, 0.8418, 0.9041], ["O", 0.7303, 0.1465, 0.6711], ["Zn", 0.1498, 0.2189, 0.6872], ["Zn", 0.1398, 0.525, 0.7768], ["Zn", 0.5222, 0.4539, 0.6817], ["Zn", 0.4993, 0.8369, 0.9475], ["O", 0.6056, 0.6288, 0.6599], ["O", 0.6773, 0.9339, 0.8552], ["Zn", 0.1507, 0.1141, 0.828], ["Zn", 0.8422, 0.8398, 0.8994], ["Zn", 0.3458, 0.0176, 0.9461], ["O", 0.3421, 0.3223, 0.665], ["O", 0.0138, 0.6959, 0.8463], ["Zn", 0.5428, 0.2014, 0.7252], ["Zn", 0.6604, 0.5058, 0.6204], ["O", 0.8244, 0.0371, 0.7762], ["Zn", 0.3254, 0.8406, 0.8996], ["Zn", 0.5098, 0.6694, 0.9013], ["Zn", 0.8929, 0.7707, 0.8413], ["Zn", 0.0088, 0.7301, 0.7537], ["Zn", 0.3404, 0.1425, 0.666], ["O", 0.8343, 0.1665, 0.963], ["Zn", 0.0113, 0.8387, 0.6852], ["Zn", 0.1531, 0.972, 0.6231], ["Zn", 0.7001, 0.5808, 0.7226], ["N", 0.4551, 0.7338, 0.8263], ["Zn", 0.9899, 0.1696, 0.9026], ["N", 0.6746, 0.3442, 0.96], ["O", 0.8555, 0.448, 0.6516], ["Zn", 0.299, 0.8563, 0.781], ["O", 0.3182, 0.6861, 0.7128], ["O", 0.8221, 0.7741, 0.7051], ["Zn", 0.1706, 0.1664, 0.9475], ["Zn", 0.6831, 0.2969, 0.6701], ["Zn", 0.661, 0.496, 0.8861], ["O", 0.4959, 0.3506, 0.906], ["Zn", 0.3254, 0.3221, 0.6242], ["Zn", 0.1781, 0.5082, 0.8958], ["Zn", 0.6701, 0.9907, 0.6254], ["Zn", 0.3519, 0.5543, 0.7312], ["Zn", 0.6662, 0.9985, 0.8928], ["Zn", 0.6574, 0.1697, 0.9475], ["O", 0.8286, 0.5587, 0.7455], ["Zn", 0.851, 0.84, 0.6268], ["Zn", 0.015, 0.673, 0.886], ["O", 0.4529, 0.0116, 0.7099], ["Zn", 0.6166, 0.7299, 0.8399], ["N", 0.3331, 0.1723, 0.9609], ["Zn", 0.0065, 0.4168, 0.6702], ["O", 0.8708, 0.3236, 0.8599], ["Zn", 0.9208, 0.9565, 0.7277], ["O", 0.3394, 0.0181, 0.9023], ["O", 0.1735, 0.0436, 0.6865], ["N", 0.9565, 0.1227, 0.7111], ["Zn", 0.3207, 0.3281, 0.8902], ["O", 0.5018, 0.5053, 0.963], ["O", 0.611, 0.8684, 0.7014], ["Zn", 0.344, 0.6992, 0.6742], ["Zn", 0.9943, 0.339, 0.9502], ["N", 0.8226, 0.1606, 0.6086], ["Zn", 0.8209, 0.4302, 0.7142], ["O", 0.6601, 0.3384, 0.606], ["Zn", 0.8663, 0.0312, 0.8474], ["O", 0.2148, 0.3574, 0.7203], ["Zn", 0.6712, 0.6618, 0.9483], ["Ga", 0.8342, 0.3392, 0.8951], ["Ga", 0.6926, 0.79, 0.682], ["O", 0.0041, 0.511, 0.9625], ["N", 0.9904, 0.433, 0.7097], ["Zn", 0.4862, 0.8663, 0.7289], ["O", 0.953, 0.1923, 0.8244], ["O", 0.6744, 0.8258, 0.6069], ["O", 0.9932, 0.3432, 0.9105], ["Zn", 0.1898, 0.0612, 0.7702], ["O", 0.194, 0.421, 0.8618], ["N", 0.4993, 0.998, 0.9603], ["O", 0.9994, 0.969, 0.8502], ["Zn", 0.5398, 0.9886, 0.6761], ["O", 0.0256, 0.2447, 0.6596], ["Zn", 0.1677, 0.6701, 0.9443], ["O", 0.6742, 0.1757, 0.9056], ["O", 0.4904, 0.4996, 0.608], ["Zn", 0.1707, 0.5075, 0.6205], ["O", 0.011, 0.8153, 0.6469], ["Zn", 0.3323, 0.4932, 0.9482], ["O", 0.0013, 0.0049, 0.607], ["Zn", 0.4476, 0.2798, 0.8389], ["O", 0.1608, 0.3341, 0.9628], ["O", 0.1934, 0.8243, 0.6069], ["Zn", 0.8265, 0.9989, 0.9466], ["Zn", 0.3647, 0.3198, 0.7287], ["N", 0.6334, 0.3754, 0.7019], ["O", 0.6358, 0.2216, 0.7608], ["O", 0.8467, 0.6781, 0.9614], ["N", 0.1137, 0.6885, 0.7807], ["O", 0.1028, 0.7907, 0.7157], ["O", 0.3351, 0.1473, 0.7399], ["O", 0.6912, 0.6171, 0.8542], ["O", 0.3423, 0.6664, 0.6037], ["Zn", 0.5078, 0.1887, 0.8917], ["O", 0.0084, 0.3332, 0.7649], ["Zn", 0.3287, 0.371, 0.7889], ["Zn", 0.2914, 0.5871, 0.8393], ["O", 0.5012, 0.1426, 0.6563], ["Zn", 0.265, 0.9808, 0.7147], ["Zn", 0.8316, 0.5038, 0.9446], ["Zn", 0.4476, 0.7192, 0.7869], ["Ga", 0.0227, 0.2998, 0.7277], ["Zn", 0.6544, 0.0548, 0.7756], ["O", 0.1714, 0.342, 0.6065], ["Zn", 0.1218, 0.6274, 0.7138], ["Zn", 0.729, 0.2974, 0.8321], ["O", 0.6019, 0.3053, 0.8598], ["Zn", 0.502, 0.3299, 0.9459], ["O", 0.6757, 0.6652, 0.909], ["N", 0.8149, 0.4648, 0.8087], ["O", 0.1598, 0.1736, 0.9082], ["Zn", 0.8432, 0.8771, 0.7828], ["O", 0.6081, 0.1145, 0.8137], ["O", 0.1086, 0.5076, 0.8194], ["Zn", 0.9784, 0.6379, 0.6307], ["Zn", 0.1688, 0.0227, 0.8872], ["O", 0.9931, 0.9028, 0.7585], ["N", 0.4793, 0.881, 0.7675], ["Zn", 0.8328, 0.33, 0.6204], ["Ga", 0.0286, 0.3563, 0.8426], ["O", 0.8294, 0.663, 0.6074], ["O", 0.9952, 0.9972, 0.962], ["O", 0.5008, 0.9943, 0.6034], ["O", 0.8354, 0.5034, 0.9034], ["O", 0.496, 0.8323, 0.9065], ["Ga", 0.0053, 0.6055, 0.8137], ["O", 0.0039, 0.5082, 0.605], ["O", 0.2795, 0.1868, 0.8588], ["Ga", 0.863, 0.1018, 0.6783], ["O", 0.3306, 0.6616, 0.962], ["Ga", 0.3561, 0.8298, 0.6198], ["O", 0.6653, 0.8276, 0.9625], ["Zn", 0.0138, 0.8433, 0.9444], ["Zn", 0.4912, 0.1706, 0.7895], ["Zn", 0.5144, 0.681, 0.6283], ["O", 0.501, 0.5153, 0.7218], ["Zn", 0.7737, 0.4095, 0.7721], ["O", 0.1708, 0.5798, 0.6556], ["Ga", 0.9919, 0.1904, 0.7872], ["N", 0.3142, 0.1498, 0.61], ["N", 0.4705, 0.8335, 0.6484], ["Zn", 0.6873, 0.5344, 0.816], ["N", 0.8277, 0.9987, 0.9073], ["O", 0.3055, 0.023, 0.7947], ["Zn", 0.5435, 0.9366, 0.8287], ["N", 0.1646, 0.6665, 0.9048], ["N", 0.1615, 0.1921, 0.7923], ["O", 0.328, 0.5311, 0.7723], ["Zn", 0.9954, 0.1746, 0.6218], ["O", 0.1688, 0.8347, 0.9615]]}, "definitions": "The barrier for holes is the channel's valence edge less the insulator's, and that for electrons is the insulator's conduction edge less the channel's. By our own rule, the glass's valence edge passes over one filled level for every 20 anions, which in oxides usually puts it 0.2 to 0.7 eV under the highest, and with nitrogen can put it further. Its conduction edge passes over up to as many empty levels that are spread over fewer than ten atoms.", "run_times": ["r²SCAN and HSE06 on the channel's crystal (4 atoms): 11 s on 16 vCPUs (Intel Xeon).", "melt, quench and vibrations of the glass with PET-MAD, 6 runs (137 atoms): 2,970 to 6,340 s each on 4 vCPUs (AMD EPYC).", "r²SCAN relaxation of the glass in the DFT code, 6 runs (137 atoms): 300 to 869 s each on 16 vCPUs (Intel Xeon).", "levels of the glass in the DFT code, once with HSE06 and twice with dielectric-dependent PBE0, 6 runs (137 atoms): 834 to 1,335 s each on 16 vCPUs (Intel Xeon).", "melt and quench of the insulator on the channel with PET-MAD, 10 runs (329 atoms): 1,541 to 2,357 s each on 16 vCPUs (AMD EPYC).", "r²SCAN relaxation of the stack in the DFT code, 10 runs (419 atoms): 474 to 959 s each on 16 vCPUs (Intel Xeon)."]}